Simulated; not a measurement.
{"formula": "Co2SiO4", "space_group": "Pnma", "property": "infrared spectrum", "method": {"name": "r²SCAN+U (U = 2.3 eV on Co), from the harmonic vibrations at Γ and the Born charges, with those charges from Berry phases, and with the electronic permittivity in HSE06", "program": "dft", "known_error": "In our tests of r²SCAN on 200 measured infrared and Raman lines of 41 crystals, half of the frequencies were within 1.6% and nine in ten within 7%, soft ones worst, but no intensity was compared with a measurement; none of those tests was on a magnet."}, "notes": ["In our tests HSE06's electronic permittivity was 5% below the measured one in MnO, and 7 to 25% below PBEsol+U's in four oxides.", "By symmetry, the optical modes are 11Ag + 7B1g + 11B2g + 7B3g, seen in Raman spectra alone; 13B1u + 9B2u + 13B3u, seen in infrared spectra alone; and 10Au, seen in neither.", "Only a few kinds of bond are examined in naming a mode's motion, so it may also stretch others.", "The lines are at their harmonic, transverse frequencies. Stability away from Γ wasn't calculated. Intensities are areas, averaged over directions and for a mole of the formula as it's written. A relative one has the largest as 100, and is null where symmetry forbids the line. Brackets give the direction of the field that is absorbed. Only the main shares of the kinetic energy are given.", "The remaining notes are on the crystal's structure and ground state.", "In our tests on oxides, the gap in r²SCAN with a U missed measured ones by 0.5 eV on average, and was about as often too wide as too narrow.", "r²SCAN+U can choose the wrong magnetic order, or give one to a crystal that really has none."], "structure": {"cell": {"a": 10.265, "b": 6.027, "c": 4.799}, "sites": [["Co", "4a", 0, 0, 0], ["Co", "4c", 0.2207, 0.25, 0.4899], ["Si", "4c", 0.4039, 0.25, 0.9274], ["O", "4c", 0.0507, 0.25, 0.716], ["O", "4c", 0.408, 0.25, 0.2652], ["O", "8d", 0.165, 0.5343, 0.2806]], "relaxed_in": "r²SCAN+U (U = 2.3 eV on Co)", "starting_structure": "a measured one from the Crystallography Open Database"}, "values": {"infrared_active_lines": 35, "strongest_line_cm-1": 866, "its_intensity_km_per_mol": 742, "total_intensity_km_per_mol": 4183, "highest_polar_longitudinal_frequency_cm-1": 1034, "lines": [{"frequency_cm-1": 69, "symmetry": "Au", "relative_intensity": null, "raman_active": false, "kinetic_energy": "Co 60%, O 27%"}, {"frequency_cm-1": 110, "symmetry": "B3u (∥ a)", "relative_intensity": 0, "raman_active": false, "kinetic_energy": "Co 56%, O 29%, Si 15%"}, {"frequency_cm-1": 121, "symmetry": "B3g", "relative_intensity": null, "raman_active": true, "kinetic_energy": "Co 62%, O 32%"}, {"frequency_cm-1": 131, "symmetry": "Ag", "relative_intensity": null, "raman_active": true, "kinetic_energy": "Co 76%, O 19%"}, {"frequency_cm-1": 131, "symmetry": "Au", "relative_intensity": null, "raman_active": false, "kinetic_energy": "Co 73%, O 20%"}, {"frequency_cm-1": 135, "symmetry": "B2u (∥ b)", "relative_intensity": 0, "raman_active": false, "kinetic_energy": "Co 92%"}, {"frequency_cm-1": 136, "symmetry": "B1g", "relative_intensity": null, "raman_active": true, "kinetic_energy": "Co 51%, O 39%"}, {"frequency_cm-1": 152, "symmetry": "B1u (∥ c)", "relative_intensity": 0, "raman_active": false, "kinetic_energy": "Co 82%"}, {"frequency_cm-1": 162, "symmetry": "Au", "relative_intensity": null, "raman_active": false, "kinetic_energy": "Co 83%"}, {"frequency_cm-1": 172, "symmetry": "B2u (∥ b)", "relative_intensity": 0, "raman_active": false, "kinetic_energy": "Co 95%"}, {"frequency_cm-1": 172, "symmetry": "B2g", "relative_intensity": null, "raman_active": true, "kinetic_energy": "Co 79%"}, {"frequency_cm-1": 175, "symmetry": "Ag", "relative_intensity": null, "raman_active": true, "kinetic_energy": "Co 72%, O 16%"}, {"frequency_cm-1": 177, "symmetry": "B1u (∥ c)", "relative_intensity": 1, "raman_active": false, "kinetic_energy": "Co 93%"}, {"frequency_cm-1": 191, "symmetry": "B3u (∥ a)", "relative_intensity": 2, "raman_active": false, "kinetic_energy": "Co 93%"}, {"frequency_cm-1": 192, "symmetry": "B1u (∥ c)", "relative_intensity": 0, "raman_active": false, "kinetic_energy": "Co 92%"}, {"frequency_cm-1": 196, "symmetry": "B3u (∥ a)", "relative_intensity": 4, "raman_active": false, "kinetic_energy": "Co 79%"}, {"frequency_cm-1": 196, "symmetry": "B3g", "relative_intensity": null, "raman_active": true, "kinetic_energy": "O 80%, Co 16%", "motion": "turns SiO₄ groups"}, {"frequency_cm-1": 203, "symmetry": "Au", "relative_intensity": null, "raman_active": false, "kinetic_energy": "Co 86%"}, {"frequency_cm-1": 205, "symmetry": "B2u (∥ b)", "relative_intensity": 4, "raman_active": false, "kinetic_energy": "Co 85%"}, {"frequency_cm-1": 208, "symmetry": "B2g", "relative_intensity": null, "raman_active": true, "kinetic_energy": "Co 57%, O 31%"}, {"frequency_cm-1": 230, "symmetry": "B1g", "relative_intensity": null, "raman_active": true, "kinetic_energy": "O 83%", "motion": "turns SiO₄ groups"}, {"frequency_cm-1": 231, "symmetry": "B1u (∥ c)", "relative_intensity": 0, "raman_active": false, "kinetic_energy": "Co 53%, O 25%, Si 23%"}, {"frequency_cm-1": 250, "symmetry": "B3u (∥ a)", "relative_intensity": 13, "raman_active": false, "kinetic_energy": "Co 82%, O 17%"}, {"frequency_cm-1": 256, "symmetry": "Ag", "relative_intensity": null, "raman_active": true, "kinetic_energy": "O 48%, Si 27%, Co 25%", "motion": "shifts SiO₄ groups"}, {"frequency_cm-1": 269, "symmetry": "B2g", "relative_intensity": null, "raman_active": true, "kinetic_energy": "Co 42%, O 30%, Si 28%"}, {"frequency_cm-1": 271, "symmetry": "B2u (∥ b)", "relative_intensity": 9, "raman_active": false, "kinetic_energy": "O 84%", "motion": "turns SiO₄ groups"}, {"frequency_cm-1": 275, "symmetry": "Au", "relative_intensity": null, "raman_active": false, "kinetic_energy": "O 71%, Co 29%", "motion": "turns SiO₄ groups"}, {"frequency_cm-1": 276, "symmetry": "Ag", "relative_intensity": null, "raman_active": true, "kinetic_energy": "O 58%, Co 22%, Si 20%", "motion": "shifts SiO₄ groups"}, {"frequency_cm-1": 280, "symmetry": "B3u (∥ a)", "relative_intensity": 32, "raman_active": false, "kinetic_energy": "Co 61%, O 30%", "motion": "stretches Co–O"}, {"frequency_cm-1": 287, "symmetry": "B1g", "relative_intensity": null, "raman_active": true, "kinetic_energy": "O 47%, Si 28%, Co 25%", "motion": "shifts SiO₄ groups"}, {"frequency_cm-1": 295, "symmetry": "B3g", "relative_intensity": null, "raman_active": true, "kinetic_energy": "O 46%, Si 35%, Co 19%", "motion": "shifts SiO₄ groups"}, {"frequency_cm-1": 298, "symmetry": "B2g", "relative_intensity": null, "raman_active": true, "kinetic_energy": "O 58%, Si 30%", "motion": "shifts SiO₄ groups"}, {"frequency_cm-1": 301, "symmetry": "Ag", "relative_intensity": null, "raman_active": true, "kinetic_energy": "O 92%", "motion": "turns SiO₄ groups"}, {"frequency_cm-1": 315, "symmetry": "B1u (∥ c)", "relative_intensity": 34, "raman_active": false, "kinetic_energy": "O 43%, Co 42%", "motion": "stretches Co–O"}, {"frequency_cm-1": 315, "symmetry": "B1g", "relative_intensity": null, "raman_active": true, "kinetic_energy": "O 89%", "motion": "turns SiO₄ groups"}, {"frequency_cm-1": 321, "symmetry": "B2u (∥ b)", "relative_intensity": 28, "raman_active": false, "kinetic_energy": "Co 47%, O 37%, Si 16%", "motion": "stretches Co–O"}, {"frequency_cm-1": 324, "symmetry": "B2g", "relative_intensity": null, "raman_active": true, "kinetic_energy": "O 99%", "motion": "turns SiO₄ groups"}, {"frequency_cm-1": 325, "symmetry": "Au", "relative_intensity": null, "raman_active": false, "kinetic_energy": "O 84%", "motion": "turns SiO₄ groups"}, {"frequency_cm-1": 330, "symmetry": "Au", "relative_intensity": null, "raman_active": false, "kinetic_energy": "Co 45%, O 44%", "motion": "stretches Co–O"}, {"frequency_cm-1": 337, "symmetry": "B3g", "relative_intensity": null, "raman_active": true, "kinetic_energy": "O 99%", "motion": "turns SiO₄ groups"}, {"frequency_cm-1": 341, "symmetry": "B1u (∥ c)", "relative_intensity": 3, "raman_active": false, "kinetic_energy": "O 58%, Co 31%", "motion": "stretches Co–O"}, {"frequency_cm-1": 347, "symmetry": "B3u (∥ a)", "relative_intensity": 1, "raman_active": false, "kinetic_energy": "Co 52%, O 41%", "motion": "stretches Co–O"}, {"frequency_cm-1": 358, "symmetry": "B1u (∥ c)", "relative_intensity": 16, "raman_active": false, "kinetic_energy": "O 53%, Co 41%", "motion": "stretches Co–O"}, {"frequency_cm-1": 361, "symmetry": "B3u (∥ a)", "relative_intensity": 2, "raman_active": false, "kinetic_energy": "O 90%", "motion": "turns SiO₄ groups"}, {"frequency_cm-1": 375, "symmetry": "B2u (∥ b)", "relative_intensity": 5, "raman_active": false, "kinetic_energy": "O 95%", "motion": "turns SiO₄ groups"}, {"frequency_cm-1": 379, "symmetry": "B1g", "relative_intensity": null, "raman_active": true, "kinetic_energy": "O 100%", "motion": "bends SiO₄ groups"}, {"frequency_cm-1": 400, "symmetry": "B2g", "relative_intensity": null, "raman_active": true, "kinetic_energy": "O 94%", "motion": "bends SiO₄ groups"}, {"frequency_cm-1": 404, "symmetry": "Ag", "relative_intensity": null, "raman_active": true, "kinetic_energy": "O 93%", "motion": "bends SiO₄ groups"}, {"frequency_cm-1": 421, "symmetry": "B3g", "relative_intensity": null, "raman_active": true, "kinetic_energy": "O 98%", "motion": "bends SiO₄ groups"}, {"frequency_cm-1": 442, "symmetry": "Au", "relative_intensity": null, "raman_active": false, "kinetic_energy": "O 95%", "motion": "bends SiO₄ groups"}, {"frequency_cm-1": 452, "symmetry": "B2u (∥ b)", "relative_intensity": 2, "raman_active": false, "kinetic_energy": "O 96%", "motion": "bends SiO₄ groups"}, {"frequency_cm-1": 462, "symmetry": "B1u (∥ c)", "relative_intensity": 0, "raman_active": false, "kinetic_energy": "O 90%", "motion": "bends SiO₄ groups"}, {"frequency_cm-1": 466, "symmetry": "Au", "relative_intensity": null, "raman_active": false, "kinetic_energy": "O 76%, Si 20%", "motion": "bends SiO₄ groups"}, {"frequency_cm-1": 467, "symmetry": "B2u (∥ b)", "relative_intensity": 41, "raman_active": false, "kinetic_energy": "O 75%, Si 23%", "motion": "bends SiO₄ groups"}, {"frequency_cm-1": 470, "symmetry": "B3u (∥ a)", "relative_intensity": 23, "raman_active": false, "kinetic_energy": "O 82%", "motion": "bends SiO₄ groups"}, {"frequency_cm-1": 496, "symmetry": "B1u (∥ c)", "relative_intensity": 1, "raman_active": false, "kinetic_energy": "O 89%", "motion": "bends SiO₄ groups"}, {"frequency_cm-1": 502, "symmetry": "B3u (∥ a)", "relative_intensity": 9, "raman_active": false, "kinetic_energy": "O 80%, Si 17%", "motion": "bends SiO₄ groups"}, {"frequency_cm-1": 508, "symmetry": "Ag", "relative_intensity": null, "raman_active": true, "kinetic_energy": "O 83%, Si 17%", "motion": "bends SiO₄ groups"}, {"frequency_cm-1": 541, "symmetry": "B2g", "relative_intensity": null, "raman_active": true, "kinetic_energy": "O 84%", "motion": "bends SiO₄ groups"}, {"frequency_cm-1": 551, "symmetry": "B3g", "relative_intensity": null, "raman_active": true, "kinetic_energy": "O 88%", "motion": "bends SiO₄ groups"}, {"frequency_cm-1": 551, "symmetry": "B1u (∥ c)", "relative_intensity": 45, "raman_active": false, "kinetic_energy": "O 70%, Si 28%", "motion": "bends SiO₄ groups"}, {"frequency_cm-1": 555, "symmetry": "B1g", "relative_intensity": null, "raman_active": true, "kinetic_energy": "O 89%", "motion": "bends SiO₄ groups"}, {"frequency_cm-1": 563, "symmetry": "B3u (∥ a)", "relative_intensity": 0, "raman_active": false, "kinetic_energy": "O 70%, Si 26%", "motion": "bends SiO₄ groups"}, {"frequency_cm-1": 577, "symmetry": "Ag", "relative_intensity": null, "raman_active": true, "kinetic_energy": "O 75%, Si 24%", "motion": "bends SiO₄ groups"}, {"frequency_cm-1": 592, "symmetry": "B2g", "relative_intensity": null, "raman_active": true, "kinetic_energy": "O 76%, Si 23%", "motion": "bends SiO₄ groups"}, {"frequency_cm-1": 818, "symmetry": "Ag", "relative_intensity": null, "raman_active": true, "kinetic_energy": "O 87%", "motion": "stretches Si–O"}, {"frequency_cm-1": 824, "symmetry": "B3u (∥ a)", "relative_intensity": 9, "raman_active": false, "kinetic_energy": "O 96%", "motion": "stretches Si–O symmetrically"}, {"frequency_cm-1": 826, "symmetry": "B1u (∥ c)", "relative_intensity": 4, "raman_active": false, "kinetic_energy": "O 99%", "motion": "stretches Si–O symmetrically"}, {"frequency_cm-1": 826, "symmetry": "B2g", "relative_intensity": null, "raman_active": true, "kinetic_energy": "O 90%", "motion": "stretches Si–O"}, {"frequency_cm-1": 843, "symmetry": "Ag", "relative_intensity": null, "raman_active": true, "kinetic_energy": "O 72%, Si 27%", "motion": "stretches Si–O"}, {"frequency_cm-1": 845, "symmetry": "B2g", "relative_intensity": null, "raman_active": true, "kinetic_energy": "O 68%, Si 32%", "motion": "stretches Si–O antisymmetrically"}, {"frequency_cm-1": 856, "symmetry": "B3u (∥ a)", "relative_intensity": 66, "raman_active": false, "kinetic_energy": "O 66%, Si 33%", "motion": "stretches Si–O antisymmetrically"}, {"frequency_cm-1": 866, "symmetry": "B2u (∥ b)", "relative_intensity": 100, "raman_active": false, "kinetic_energy": "O 59%, Si 40%", "motion": "stretches Si–O antisymmetrically"}, {"frequency_cm-1": 871, "symmetry": "B3g", "relative_intensity": null, "raman_active": true, "kinetic_energy": "O 57%, Si 43%", "motion": "stretches Si–O antisymmetrically"}, {"frequency_cm-1": 887, "symmetry": "Au", "relative_intensity": null, "raman_active": false, "kinetic_energy": "O 57%, Si 42%", "motion": "stretches Si–O antisymmetrically"}, {"frequency_cm-1": 894, "symmetry": "B1g", "relative_intensity": null, "raman_active": true, "kinetic_energy": "O 55%, Si 45%", "motion": "stretches Si–O antisymmetrically"}, {"frequency_cm-1": 918, "symmetry": "B1u (∥ c)", "relative_intensity": 30, "raman_active": false, "kinetic_energy": "O 59%, Si 41%", "motion": "stretches Si–O antisymmetrically"}, {"frequency_cm-1": 940, "symmetry": "Ag", "relative_intensity": null, "raman_active": true, "kinetic_energy": "O 58%, Si 42%", "motion": "stretches Si–O antisymmetrically"}, {"frequency_cm-1": 947, "symmetry": "B1u (∥ c)", "relative_intensity": 75, "raman_active": false, "kinetic_energy": "O 57%, Si 43%", "motion": "stretches Si–O antisymmetrically"}, {"frequency_cm-1": 950, "symmetry": "B2g", "relative_intensity": null, "raman_active": true, "kinetic_energy": "O 58%, Si 42%", "motion": "stretches Si–O antisymmetrically"}, {"frequency_cm-1": 952, "symmetry": "B3u (∥ a)", "relative_intensity": 3, "raman_active": false, "kinetic_energy": "O 56%, Si 44%", "motion": "stretches Si–O antisymmetrically"}]}, "ground_state": {"method": "r²SCAN+U", "program": "dft", "energy_above_hull_meV_per_atom": 0, "magnetic_order": "antiferromagnetic"}, "notes_on_the_results": {"notes": ["The Born charges, as means over directions and each element's atoms, are 2.21 for Co, 3.11 for Si and −1.88 for O. A line's dipole needn't follow from the mean Born charges, since their principal values run from 1.63 to 2.58 for Co and from −2.56 to −1.55 for O."]}, "run_times": {"this_property": ["r²SCAN+U finite-difference Γ-point phonons with their ground state (28 atoms, 48 k-points, spin-polarised): 90 min on 16 vCPUs (AMD EPYC).", "r²SCAN+U single point with Berry-phase polarisation, 26 runs (28 atoms, 90 k-points, spin-polarised): 1.9 to 13 min each on 16 vCPUs, summing to 2.1 h.", "HSE06 single point (28 atoms, 18 k-points, spin-polarised): 6.1 min on 16 vCPUs (AMD EPYC).", "HSE06 DFPT permittivity and Born charges with their ground state (28 atoms, 18 k-points, spin-polarised): 22 min on 32 vCPUs (AMD EPYC).", "Together these used 72 vCPU-hours."]}}